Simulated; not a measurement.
{"material": "ZnO with Mg on 16.7% of the cation sites, as a (0001) film at -3% biaxial strain", "series": ["ZnO with 8 Mg on cation sites, in a cell of 48 formula units, as a film: the strain changes", "ZnO with n Mg on cation sites, in a cell of 48 formula units, as a film at -3% strain: the number n changes"], "method": "Plane-wave PAW DFT in our DFT code, with static nuclei, in a neutral periodic cell of 48 formula units, Zn40Mg8O48. Structures were searched with the learned potential PET-MAD, which also proposed the steps, and relaxed on r²SCAN+rVV10's forces at the k-point (¼, ¼, ¼). Values in r²SCAN, PBEsol and LDA are each relaxed again in that functional, on its own lattice, and HSE06's are single points on the r²SCAN+rVV10 structures. Energies, gaps and charges are taken on four k-points that include Γ, after a search for lower electronic states, which also tries spin in the main method, and in the others if the gap is narrow. A gap is between the last filled and the first empty level there, a defect's included. The smooth cutoff is centred at 570 eV, or 510 eV in HSE06. The film is a bulk cell with no surfaces, whose plane is held at this strain from the same composition's stress-free wurtzite phase (positive is tensile). Its height is free. The cations are in one fixed quasi-random arrangement. VASP 6.6.1 repeated the r²SCAN+rVV10 points at (¼, ¼, ¼) and 600 eV. Coordinations are Hoppe's effective ones, with their weighted bond lengths. The layered structure is the wurtzite's own cell, relaxed with each column's mean buckling held at zero, so it needn't be a minimum. Two cells' levels are lined up by the mean electrostatic potential at their O atoms. There is no vibrational, surface or interface energy.", "known_errors": ["The checks against measurements give mean differences, for r²SCAN+rVV10 unless another method is named. Our marks were set beforehand. A value's is in brackets, and changes between compositions or stresses have to be within 50% of their size, with 80% going the right way.", "The lattice constant a, against AlScN and GaScN films: 0.8% off on 13 values (mark 1%); the changes are 31% off; 9 of 9 go the right way. This met our marks.", "The ratio c/a, against AlScN, AlBN, GaScN and ZnMgO films: 0.9% off on 20 values (mark 1.5%); the changes are 33% off; 12 of 12 go the right way. This met our marks.", "The HSE06 gap, against AlScN, AlBN, AlYN and ZnMgO films: 12% off on 13 values (mark 10%); the changes are 39% off; 7 of 8 go the right way. This missed our marks.", "The dopant's share past which rock salt is lower than wurtzite, against where it first appears in films: 33% off on 4 values (mark 25%). This missed our marks. It's 49% against 35 to 40% in AlScN, 37% against 58% in ZnMgO, and 19% against 30% in AlCrN.", "Other dopants weren't checked, nor the effects of vacancies or strain.", "VASP's r²SCAN+rVV10 differs by 1% on 7 energies (of 339 meV per formula unit on average).", "In undoped crystals, on 33 energies (of 350 meV per formula unit on average), the differences from the RPA are 3% for r²SCAN+rVV10, 5% for r²SCAN, 9% for PBEsol, 6% for LDA and 4% for HSE06.", "A doped cell's stress-free phases are searched twice, the second time harder. So a lower form may remain.", "Another quasi-random arrangement of the dopants changed 36 energies between phases by 5% on average, and 27 meV per formula unit at most."], "energy_over_the_wurtzite_phase_meV_per_formula_unit": {"layered hexagonal (held flat)": {"r²SCAN+rVV10": 379.3, "r²SCAN": 366.7, "PBEsol": 345.1, "LDA": 376.0, "HSE06": 385.4, "r²SCAN+rVV10 in VASP": 382.8, "methods_agree_on_the_sign": "yes"}}, "lowest_of_these": {"r²SCAN+rVV10": "wurtzite", "r²SCAN": "wurtzite", "PBEsol": "wurtzite", "LDA": "wurtzite", "HSE06": "wurtzite", "r²SCAN+rVV10 in VASP": "wurtzite"}, "changes": {"from": "ZnO with Mg on 16.7% of the cation sites, as a (0001) film at 0% biaxial strain", "the layered hexagonal (held flat) phase's energy over the wurtzite phase's, in meV per formula unit": {"r²SCAN+rVV10": 153.7, "r²SCAN": 141.1, "PBEsol": 123.7, "LDA": 136.8, "HSE06": 124.8, "methods_agree_on_the_sign": "yes"}, "the wurtzite phase's gap, in eV": {"r²SCAN+rVV10": -0.03, "r²SCAN": -0.04, "PBEsol": -0.05, "LDA": -0.05, "HSE06": -0.04, "methods_agree_on_the_sign": "too close to tell"}, "the wurtzite phase's last filled and first empty levels, in eV": {"HSE06": [0.12, 0.09]}}, "phases": {"wurtzite": {"search": "PET-MAD relaxed 17 starts, of which 17 kept this phase, and r²SCAN+rVV10 refined 1.", "r²SCAN+rVV10": {"a_A": 3.135, "c_A": 5.336, "c_over_a": 1.702, "mean_u": 0.3657, "least_and_most_buckling_of_a_column_A": [0.71, 0.72], "volume_per_cation_site_A3": 22.71, "by_element": {"Zn": {"coordination": 4.0, "bond_A": 1.95, "bader_charge_e": 1.28}, "Mg": {"coordination": 4.0, "bond_A": 1.937, "bader_charge_e": 1.73}, "O": {"coordination": 4.0, "bond_A": 1.948, "bader_charge_e": -1.36}}, "mean_stress_in_the_plane_GPa": -6.9}, "r²SCAN": {"a_A": 3.144, "c_A": 5.347}, "PBEsol": {"a_A": 3.139, "c_A": 5.352}, "LDA": {"a_A": 3.099, "c_A": 5.294}, "gap_eV": {"r²SCAN+rVV10": 1.59, "r²SCAN": 1.63, "PBEsol": 1.06, "LDA": 1.16, "HSE06": 2.92}}, "layered hexagonal (held flat)": {"r²SCAN+rVV10": {"a_A": 3.135, "c_A": 5.439, "c_over_a": 1.735, "mean_u": 0.5, "least_and_most_buckling_of_a_column_A": [0.0, 0.0], "volume_per_cation_site_A3": 23.14, "by_element": {"Zn": {"coordination": 3.3, "bond_A": 1.879, "bader_charge_e": 1.26}, "Mg": {"coordination": 4.1, "bond_A": 1.941, "bader_charge_e": 1.74}, "O": {"coordination": 3.3, "bond_A": 1.886, "bader_charge_e": -1.34}}, "mean_stress_in_the_plane_GPa": -15.4}, "r²SCAN": {"a_A": 3.144, "c_A": 5.497}, "PBEsol": {"a_A": 3.139, "c_A": 5.54}, "LDA": {"a_A": 3.099, "c_A": 5.436}, "gap_eV": {"r²SCAN+rVV10": 1.45, "r²SCAN": 1.49, "PBEsol": 1.0, "LDA": 1.07, "HSE06": 2.75}, "last_filled_and_first_empty_levels'_shifts_from_the_wurtzite_phase_eV": {"HSE06": [0.04, -0.14]}}}, "r²SCAN+rVV10_structure_of_the_wurtzite_phase": {"cell_A": [[9.404, 0.0, 0.0], [0.0, 10.859, 0.0], [0.0, 0.0, 10.673]], "fractional_positions": {"Zn": "0.0003 0.9996 0.9991; 0.1668 0.2501 0.9998; 0.9998 0.1664 0.2495; 0.1671 0.4168 0.2502; 0.9993 0.9995 0.4996; 0.1663 0.2503 0.4993; 0.0003 0.1674 0.7498; 0.1688 0.4172 0.7494; 0.0010 0.5001 0.0007; 0.1668 0.7499 0.0005; 0.0000 0.6674 0.2491; 0.1654 0.9170 0.2504; 0.9987 0.4989 0.4997; 0.1661 0.7501 0.4999; 0.9998 0.6671 0.7494; 0.1667 0.9171 0.7494; 0.3330 0.9999 0.0006; 0.5003 0.2512 0.0001; 0.3335 0.1674 0.2507; 0.5009 0.4164 0.2511; 0.5004 0.2500 0.5000; 0.3339 0.1650 0.7498; 0.3341 0.4998 0.0021; 0.4981 0.7503 0.0015; 0.5010 0.9167 0.2504; 0.5005 0.7495 0.5005; 0.4993 0.9161 0.7507; 0.8329 0.2498 0.9998; 0.6671 0.1650 0.2501; 0.6668 0.9991 0.5006; 0.8331 0.2504 0.5006; 0.6666 0.1668 0.7502; 0.8340 0.4177 0.7510; 0.6654 0.4998 0.0021; 0.8343 0.7501 0.9999; 0.8333 0.9170 0.2495; 0.6682 0.5001 0.5010; 0.8323 0.7492 0.4999; 0.6670 0.6670 0.7507; 0.8341 0.9166 0.7506", "Mg": "0.3334 0.9999 0.4984; 0.4998 0.4161 0.7489; 0.3322 0.6682 0.2497; 0.3328 0.5005 0.4999; 0.3323 0.6665 0.7494; 0.6664 0.9999 0.9983; 0.8334 0.4155 0.2482; 0.6665 0.6675 0.2481", "O": "0.9998 0.0001 0.1819; 0.1667 0.2502 0.1826; 0.9996 0.1665 0.4324; 0.1674 0.4172 0.4333; 0.9998 0.0005 0.6824; 0.1674 0.2500 0.6825; 0.0000 0.1668 0.9325; 0.1674 0.4169 0.9327; 0.9994 0.4996 0.1835; 0.1669 0.7503 0.1830; 0.9995 0.6662 0.4324; 0.1671 0.9172 0.4331; 0.0007 0.4999 0.6826; 0.1671 0.7499 0.6830; 0.0002 0.6665 0.9323; 0.1669 0.9165 0.9322; 0.3333 0.0002 0.1836; 0.5006 0.2501 0.1831; 0.3334 0.1660 0.4334; 0.4994 0.4174 0.4345; 0.3335 0.9993 0.6808; 0.5000 0.2503 0.6832; 0.3336 0.1666 0.9328; 0.4999 0.4171 0.9316; 0.3340 0.5015 0.1849; 0.4993 0.7493 0.1844; 0.3330 0.6660 0.4325; 0.4994 0.9167 0.4334; 0.3354 0.5010 0.6826; 0.4990 0.7492 0.6837; 0.3329 0.6662 0.9322; 0.5002 0.9169 0.9335; 0.6666 0.9995 0.1807; 0.8331 0.2499 0.1828; 0.6668 0.1660 0.4329; 0.8330 0.4161 0.4308; 0.6667 0.9997 0.6834; 0.8333 0.2507 0.6831; 0.6663 0.1660 0.9332; 0.8332 0.4172 0.9339; 0.6679 0.5006 0.1848; 0.8327 0.7499 0.1828; 0.6664 0.6663 0.4309; 0.8330 0.9161 0.4322; 0.6662 0.4998 0.6839; 0.8331 0.7501 0.6825; 0.6661 0.6669 0.9339; 0.8325 0.9170 0.9331"}}, "run_times": ["one phase's search with PET-MAD, and its r²SCAN+rVV10 relaxations in our DFT code (96 atoms): 92 s on 4 vCPUs (AMD EPYC).", "one phase's search with PET-MAD, and its r²SCAN+rVV10 relaxations in our DFT code (96 atoms): 80 s on 8 vCPUs (AMD EPYC).", "one phase's r²SCAN+rVV10 relaxations in our DFT code as a clamped film, with starts and steps from PET-MAD (96 atoms): 83 s on 8 vCPUs (AMD EPYC).", "one route's r²SCAN+rVV10 relaxations and elastic bands in our DFT code, with starts and steps from PET-MAD (96 atoms): 5,136 s on 8 vCPUs (Intel Xeon).", "r²SCAN+rVV10 single points in our DFT code, with a search for lower electronic states and Bader charges (96 atoms): 366 s on 8 vCPUs (AMD EPYC).", "the phases, bands and saddle relaxed again in r²SCAN, in our DFT code, with steps from PET-MAD (96 atoms): 855 s on 8 vCPUs (Intel Xeon).", "r²SCAN single points in our DFT code, with a search for lower electronic states (96 atoms): 91 s on 8 vCPUs (AMD EPYC).", "the phases, bands and saddle relaxed again in PBEsol, in our DFT code, with steps from PET-MAD (96 atoms): 601 s on 8 vCPUs (AMD EPYC).", "PBEsol single points in our DFT code, with a search for lower electronic states (96 atoms): 64 s on 8 vCPUs (AMD EPYC).", "the phases, bands and saddle relaxed again in LDA, in our DFT code, with steps from PET-MAD (96 atoms): 6,300 s on 8 vCPUs (Intel Xeon).", "LDA single points in our DFT code, with a search for lower electronic states (96 atoms): 90 s on 8 vCPUs (Intel Xeon).", "HSE06 single points in our DFT code, with a search for lower electronic states (96 atoms): 896 s on 16 vCPUs (Intel Xeon)."]}